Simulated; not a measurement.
{"formula": "Rb2KSnF8", "space_group": "P2/m", "property": "band gap", "method": {"name": "HSE06, without phonons or spin–orbit coupling, but for the values that name the coupling", "program": "dft", "known_error": "We have no test on such magnets, and in our tests on 44 magnetic insulators of 3d metals HSE06 missed the measured gap by 0.7 eV on average."}, "notes": ["The least direct gap is taken within one spin.", "HSE06's band edges were sought on its k-mesh, at points where the ground state's bands lie at or near their edges, and where its own levels pointed to a narrower gap. So a place that symmetry doesn't fix is usually taken from those bands, and is only rough.", "That is with the moments along c, and is only an estimate, since a magnet's band edges may be other states in the two methods.", "Coordinates of k are in the reciprocal axes of the conventional cell.", "The remaining notes are on the crystal's structure and ground state.", "r²SCAN can choose the wrong magnetic order, or give one to a crystal that really has none."], "caution": "The crystal's structure or ground state is in some doubt; see the notes after the results.", "structure": {"cell": {"a": 5.129, "b": 7.944, "c": 5.741, "beta": 94.71}, "sites": [["Rb", "2i", 0, 0.2633, 0], ["K", "1g", 0.5, 0, 0.5], ["Sn", "1h", 0.5, 0.5, 0.5], ["F", "2m", -0.0019, 0, 0.3293], ["F", "2n", 0.1563, 0.5, 0.3218], ["F", "4o", 0.4056, 0.3159, 0.7123]], "relaxed_in": "r²SCAN", "starting_structure": "a calculated one from the Alexandria database"}, "values": {"band_gap_eV": 4.1, "gap_type": "indirect", "valence_top_at": "zone-boundary point k = (0.5, 0.5, 0)", "conduction_bottom_at": "zone-boundary point k = (0, 0, 0.5)", "least_direct_gap_eV": 4.14, "least_direct_gap_at": "near k = (0.34, 0.04, −0.47)", "band_gap_with_spin_orbit_eV": 4.1, "sizes_of_the_largest_moments_within_atomic_spheres_μB": {"F": 0.48}}, "ground_state": {"method": "r²SCAN", "program": "dft", "energy_above_hull_meV_per_atom": 59, "band_gap_eV": 2.22, "band_gap_with_spin_orbit_eV": 2.21, "magnetic_order": "ferromagnetic", "kind_of_order_is_decided_in_this_method": false}, "notes_on_the_results": {"notes": ["Both edges belong to the minority spin.", "Spin–orbit coupling doesn't change the gap in r²SCAN on this structure, and so is taken not to change HSE06's.", "The remaining notes are on the crystal's structure and ground state.", "The magnetic order is undecided, since the lowest states are too close to rank with confidence.", "The gap depends on the order: in r²SCAN and on the same k-points, another state, with opposed spins and no net moment, has a gap that is 0.09 eV wider."]}, "run_times": {"this_property": ["HSE06 single point with band energies (12 atoms, 45 k-points, bands at 9 k-points, spin-polarised): 54 s on 16 vCPUs (Intel Xeon)."]}}